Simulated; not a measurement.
{"formula": "BaCuZnGa2", "space_group": "I-4m2", "property": "orbital make-up of the electronic states", "method": {"name": "r²SCAN, with Löwdin's projections of the states", "program": "our DFT code", "known_error": "In our tests on 61 crystals, our DFT code and VASP agreed within 0.05 eV on a centre and 1 point on a share nine times in ten, but another choice of orbitals often changes a share by 10 to 60% of itself, and typically moves a centre by 0.1 eV, or by 0.3 for an early metal's d and 0.7 for a metal's p."}, "notes": ["Our DFT code projects the states on free atoms' orbitals, made orthogonal by Löwdin's method, and our own script averages over energy, so counts and shares are approximate.", "A shell's centre is the mean energy of the middle 80% of its filled states, over all its element's atoms, and its marks are the means around their 10% and 90% points. Its count includes its share of the bonds, so a formally empty shell has one too.", "In our tests against measurement (in arXiv:1505.05245 and arXiv:2007.11150), r²SCAN put the d states of Zn and Cd 1.6 to 3.2 eV too high.", "Energies are from the Fermi level, and states are counted down to −12 eV, or −17 for Ba 5p, Zn 3d, Ga 4s and Ga 4p. A shell may have gaps between its marks, so its centre is a mean and needn't be a level. Weight in a distant band can pull a mark far out, and the centre too.", "Densities of states are of both spins, and are converged to about 5%, except beside narrow peaks and in dips. Those at the Fermi level are averaged over about 0.1 eV, so beside a steep edge they take in its tail.", "The rest of the states lies in shells that aren't named, such as most elements' outer s, or in no orbital, as between the atoms. Most metals' empty p shells aren't projected on, so their neighbours' counts and shares take in part of that weight.", "The empty d shell of Ba is projected on for the shares, and not for the counts.", "The d shell of Ba is wide enough to take in part of the neighbours' states, so its weight at the Fermi level can be too high.", "These states are calculated without spin–orbit coupling, which would split Ba 5p."], "structure": {"cell": {"a": 4.5, "c": 10.504}, "sites": [["Ba", "2a", 0, 0, 0], ["Cu", "2c", 0, 0.5, 0.25], ["Zn", "2d", 0, 0.5, 0.75], ["Ga", "4e", 0, 0, 0.3668]], "relaxed_in": "r²SCAN", "starting_structure": "a calculated one from the Alexandria database"}, "values": {"filled_shells": {"Ba 5p": {"electrons_per_atom": 6.0, "centre_eV": -13.29, "lower_mark_eV": -13.5, "upper_mark_eV": -12.2}, "Cu 3d": {"electrons_per_atom": 9.7, "centre_eV": -2.92, "lower_mark_eV": -3.4, "upper_mark_eV": -2.3}, "Zn 3d": {"electrons_per_atom": 10.0, "centre_eV": -7.39, "lower_mark_eV": -7.7, "upper_mark_eV": -7.0}, "Ga 4s": {"electrons_per_atom": 1.5, "centre_eV": -6.08, "lower_mark_eV": -8.2, "upper_mark_eV": -1.7}, "Ga 4p": {"electrons_per_atom": 2.9, "centre_eV": -2.19, "lower_mark_eV": -6.8, "upper_mark_eV": -0.3}}, "states_at_the_fermi_level_per_eV_per_atom": 0.6, "mean_states_per_eV_per_atom_in_ranges_from_the_fermi_level": {"−1.5 to 0 eV": 0.49, "−0.3 to 0 eV": 0.62, "0 to 0.3 eV": 0.49, "0 to 1.5 eV": 0.35}, "shares_at_the_fermi_level_percent": {"Ga 4p": 55, "Ba 5d": 27, "Cu 3d": 5, "Ga 4s": 4, "Zn 3d": 1, "the rest": 10}, "states_at_the_fermi_level_per_eV_per_atom_of_its_element": {"Ba 5d": 0.8, "Cu 3d": 0.14, "Zn 3d": 0.016, "Ga 4s": 0.053, "Ga 4p": 0.83}}, "ground_state": {"method": "r²SCAN", "program": "our DFT code", "energy_above_hull_meV_per_atom": 84, "magnetic_order": "none"}, "notes_on_the_results": {"notes": ["Within 1.5 eV of the Fermi level the density of states, per eV and atom and averaged over about 0.1 eV, is highest (0.70) at −0.10 eV. It stays above half of that from −1.93 to +0.68 eV, which reaches beyond those 1.5 eV. Within 1.5 eV of the Fermi level it is lowest (0.18) at the upper end of that range."]}, "run_times": {"this_property": ["Our DFT code, r²SCAN single point with density of states, 2 runs (5 atoms, 9×9×9 k-mesh, 16×16×16 k-mesh for the density of states): 53 to 57 s each on 4 vCPUs (AMD EPYC).", "Of these, the runs added for the analysis of the shells (methods run: r²SCAN) used 3.8 vCPU-minutes.", "Of these, the runs added for the analysis of the Fermi level (methods run: r²SCAN) used 3.5 vCPU-minutes.", "A calculation may also rest on runs that weren't added for it."]}}